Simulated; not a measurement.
{"formula": "BaZn2As2", "space_group": "I4/mmm", "property": "surface energy and work function", "of": {"face": "(1 0 1)", "termination": "As, with Zn at 0.44 Å beneath it as cut"}, "method": {"name": "r²SCAN on a slab", "program": "dft", "known_error": "In our r²SCAN tests, work functions were 0.2 eV too low on average and up to 0.7 (37 faces of 16 crystals), and five elements' mean surface energies within 21% of measurement; compounds' are untested."}, "notes": ["The surface stress is rough: in our test on one face of a metal, it went from 0.8 to 1.9 N/m with the mesh and the thickness.", "The cut breaks 13.7 Ba–As (3.47 Å), 6.8 Zn–As (2.56 Å) and 6.8 Zn–Zn (2.91 Å) bonds per nm², for the two new faces together.", "The slab is bare and stoichiometric. A learned potential (PET-OMat) chose its cut and starting positions, from which r²SCAN relaxed it. A reconstruction may have been missed, and no other thickness was tried.", "The remaining notes are on the crystal's structure and ground state.", "A real form can lie above another if it is made at high pressure or temperature. DFT can also misrank two forms, as r²SCAN puts rutile above anatase, and hcp Co above bcc."], "caution": "Some of these results are doubtful; see the notes after them.", "structure": {"cell": {"a": 4.113, "c": 13.636}, "sites": [["Ba", "2a", 0, 0, 0], ["Zn", "4d", 0, 0.5, 0.25], ["As", "4e", 0, 0, 0.3617]], "relaxed_in": "r²SCAN", "starting_structure": "a calculated one from the Materials Project", "slab": {"atoms": 20, "thickness_A": 15.7, "surface_cell": {"a": 4.11, "b": 7.41, "gamma": 106.1}}}, "values": {"surface_energy_J_per_m2": 0.63, "work_function_eV": null, "tensile_surface_stress_averaged_over_directions_N_per_m": 0.1, "outer_atoms_move_out_from_slab_middle_A": {"As": 0.0}}, "ground_state": {"method": "r²SCAN", "program": "dft", "energy_above_hull_meV_per_atom": 28, "magnetic_order": "none"}, "notes_on_the_results": {"notes": ["The crystal has next to no gap, but the slab has one of 0.64 eV, and its Fermi level is taken at the middle of that. So its levels are unreliable, and aren't given as values.", "Another cut of this face gives 0.61 J/m².", "The remaining notes are on the crystal's structure and ground state.", "The crystal lies 28 meV per atom above another structure of this formula, a measured one (COD 7221354) in space group Pnma.", "The ground state's bands, in r²SCAN, touch or overlap only slightly, and that functional can close a real gap."]}, "run_times": {"this_property": ["The learned potential PET-OMat, first guess at the structure, which DFT may not use (5 atoms): 7 s on 4 vCPUs (Intel Xeon).", "The learned potential PET-OMat, screening and relaxations of candidate slabs, 3 runs (at most 112 atoms): from 31 s (1 face) to 2.0 min (12 faces) on 16 vCPUs (Intel Xeon), summing to 3.0 min.", "r²SCAN relaxation in a fixed cell, 4 runs (cell with vacuum): from 20 s (20 atoms, 49 k-points, 4 steps) to 49 s (40 atoms, 25 k-points, 5 steps) on 16 vCPUs, summing to 2.4 min.", "r²SCAN single point, 5 runs: from 15 s (20 atoms, 100 k-points, cell with vacuum) to 3.0 min (40 atoms, 56 k-points, cell with vacuum) on 16 vCPUs, summing to 6.6 min.", "r²SCAN single point, 3 runs: from 32 s (5 atoms, 1,904 k-points) to 74 s (5 atoms, 1,848 k-points) on 4 vCPUs, summing to 2.6 min.", "r²SCAN single point with band energies, 4 runs (cell with vacuum): from 46 s (20 atoms, 100 k-points, bands at 17 k-points) to 2.0 min (25 atoms, 84 k-points, bands at 24 k-points) on 16 vCPUs, summing to 6.1 min.", "Together these used 5.0 vCPU-hours.", "These runs were for 4 cuts of its faces together."]}}